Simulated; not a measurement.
{"formula": "C20H22CdN8O6", "space_group": "P-1", "property": "relaxed structure and formation energy", "method": {"name": "r²SCAN+rVV10", "program": "dft", "known_error": "On molecular and organic crystals with hydrogen in our tests, none with a Hubbard U, it put 14 formation energies 0.1 eV per atom below their measured enthalpies, and made volumes 5% too small, on average. Its competing phases and elements may have used one too. Put on one zero, their energies agreed within 0.13 meV per atom in nine of ten, but about one magnetic run in fifty ended in another state."}, "notes": ["The hull is built from a list of measured and predicted phases of these elements, in the same method. Most of those were relaxed by a learned potential and then loosely by DFT, which in a few left the potential's cell as it was.", "The formation energy leaves out zero-point energy, which matters with so much hydrogen.", "An organic compound can lie far above the hull and still keep, since its bonds change only over high barriers.", "The groups are judged by their atoms' distances, and leave out bonds to metals.", "A label such as C1 counts that element's sites, in the structure's order.", "The formation energy is relative to hcp Cd, graphite, O₂ molecules, N₂ molecules and H₂ molecules.", "Our list of phases has no other structure of this formula, so none was compared.", "The gap in r²SCAN+rVV10 is typically 20 to 30% too narrow, by our tests."], "values": {"formation_energy_eV_per_atom": -0.145, "energy_above_hull_meV_per_atom": 315, "cohesive_energy_eV_per_atom": 4.75, "band_gap_eV": 2.12, "gap_is_direct": false, "least_direct_gap_eV": 2.21, "density_g_per_cm3": 1.78, "volume_Å3_per_atom": 9.53, "magnetic_order": "none", "covalent_groups_of_non_metals_per_formula_unit": {"C7H4N3O2": 2, "C3H7NO": 2}, "dimensions_of_bonding": 1, "is_polar": false, "nearest_neighbours_Å": {"C–H": 1.08, "C–N": 1.17, "O–N": 1.23, "C–O": 1.25, "Cd–N": 2.26}, "neighbours": {"Cd": "4 N (2 at 2.26 and 2 at 2.41 Å) and 2 O at 2.34 Å [CdN₄O₂ octahedron, angles 84 to 96°]", "C1, C2, C6 and C7": "1 H at 1.08 Å and 2 C at 1.38 to 1.41 Å (C–C–C 119 to 121°)", "C3 and C5": "2 C at 1.39 to 1.41 Å and 1 N at 1.38 to 1.44 Å", "C4": "1 H at 1.10 Å, 1 O at 1.25 Å and 1 N at 1.33 Å (O–C–N 124°)", "C8 and C10": "3 H at 1.09 Å and 1 N at 1.45 Å", "C9": "2 N at 1.17 and 1.29 Å (177° apart)", "O1": "1 C at 1.25 Å and 1 Cd at 2.34 Å (C–O–Cd 120°)", "O2 and O3": "1 N at 1.23 to 1.24 Å", "N1": "2 O at 1.23 and 1.24 Å (123° apart) and 1 C at 1.44 Å", "N2": "2 C at 1.29 and 1.38 Å (118° apart) and 1 Cd at 2.41 Å", "N3": "3 C (1 at 1.33 and 2 at 1.45 Å)", "N4": "1 C at 1.17 Å and 1 Cd at 2.26 Å (C–N–Cd 141°)", "H1, H2, H3, H4, H5, H6, H7, H8, H9, H10 and H11": "1 C at 1.08 to 1.10 Å"}, "lowest_mixture_of_other_formulas": [{"formula": "NH4CH2O2N", "space_group": "Ibam", "share_of_atoms": 0.482, "formation_energy_eV_per_atom": -0.731, "structure_is_from": "the Materials Project"}, {"formula": "C", "share_of_atoms": 0.298}, {"formula": "NH3", "space_group": "P2_13", "share_of_atoms": 0.14, "formation_energy_eV_per_atom": -0.365, "structure_is_from": "the Materials Project"}, {"formula": "C3H6N6", "space_group": "P2_1/c", "share_of_atoms": 0.044, "formation_energy_eV_per_atom": -0.23}, {"formula": "CdO", "space_group": "Fm-3m", "share_of_atoms": 0.035, "formation_energy_eV_per_atom": -1.313, "structure_is_from": "the Materials Project"}], "energy_above_that_mixture_meV_per_atom": 315}, "structure": {"cell": {"a": 5.572, "b": 9.634, "c": 11.041, "alpha": 69.09, "beta": 79.4, "gamma": 83.13}, "sites": [["Cd", "1a", 0, 0, 0], ["C", "2i", 0.0161, 0.6035, 0.2054], ["C", "2i", 0.0426, 0.5357, 0.7075], ["C", "2i", 0.0939, 0.3929, 0.3941], ["C", "2i", 0.1643, 0.1201, 0.2013], ["C", "2i", 0.2129, 0.6735, 0.2185], ["C", "2i", 0.2949, 0.4578, 0.4061], ["C", "2i", 0.3538, 0.5967, 0.3188], ["C", "2i", 0.4508, 0.3161, 0.1153], ["C", "2i", 0.4668, 0.8666, 0.1337], ["C", "2i", 0.4768, 0.1151, 0.3283], ["O", "2i", 0.0601, 0.1658, 0.1019], ["O", "2i", 0.1443, 0.1931, 0.5807], ["O", "2i", 0.1521, 0.8051, 0.5229], ["N", "2i", 0.0254, 0.2516, 0.4895], ["N", "2i", 0.2647, 0.8146, 0.1322], ["N", "2i", 0.3464, 0.1859, 0.2171], ["N", "2i", 0.3539, 0.0797, 0.8681], ["H", "2i", 0.0865, 0.3392, 0.8746], ["H", "2i", 0.1095, 0.0197, 0.2846], ["H", "2i", 0.1932, 0.5909, 0.7165], ["H", "2i", 0.3406, 0.3548, 0.0365], ["H", "2i", 0.3433, 0.9287, 0.7049], ["H", "2i", 0.4016, 0.3976, 0.4834], ["H", "2i", 0.3744, 0.0235, 0.3999], ["H", "2i", 0.3613, 0.7125, 0.922], ["H", "2i", 0.451, 0.4039, 0.1564], ["H", "2i", 0.5089, 0.6494, 0.3268], ["H", "2i", 0.4998, 0.1957, 0.3731]], "relaxed_in": "r²SCAN+rVV10", "before_relaxation": {"source": "a measured one from the Crystallography Open Database", "space_group": "P-1", "cell": {"a": 5.607, "b": 9.811, "c": 11.679, "alpha": 67.44, "beta": 81.93, "gamma": 84.28}, "sites": [["Cd", "1a", 0, 0, 0], ["C", "2i", 0.0172, 0.6057, 0.2026], ["C", "2i", 0.0458, 0.5318, 0.7097], ["C", "2i", 0.0864, 0.4002, 0.3899], ["C", "2i", 0.1668, 0.1147, 0.1947], ["C", "2i", 0.2102, 0.6769, 0.2158], ["C", "2i", 0.2838, 0.464, 0.4033], ["C", "2i", 0.3446, 0.6018, 0.3172], ["C", "2i", 0.4414, 0.3125, 0.1153], ["C", "2i", 0.4701, 0.8656, 0.1296], ["C", "2i", 0.4716, 0.1095, 0.3235], ["O", "2i", 0.0654, 0.1593, 0.0984], ["O", "2i", 0.1354, 0.1984, 0.5719], ["O", "2i", 0.1591, 0.7966, 0.5282], ["N", "2i", 0.018, 0.257, 0.4842], ["N", "2i", 0.2627, 0.8176, 0.1293], ["N", "2i", 0.3441, 0.1798, 0.2129], ["N", "2i", 0.3476, 0.0837, 0.8738], ["H", "2i", 0.0697, 0.3489, 0.8656], ["H", "2i", 0.1137, 0.0288, 0.259], ["H", "2i", 0.1761, 0.5775, 0.7182], ["H", "2i", 0.3461, 0.3444, 0.0466], ["H", "2i", 0.3673, 0.9207, 0.7006], ["H", "2i", 0.3748, 0.4149, 0.4694], ["H", "2i", 0.3882, 0.0246, 0.3806], ["H", "2i", 0.395, 0.7087, 0.9127], ["H", "2i", 0.4371, 0.3892, 0.1476], ["H", "2i", 0.4765, 0.6457, 0.3264], ["H", "2i", 0.4778, 0.1784, 0.3631]]}}, "measured": ["Measured at 298 K: a = 5.607 Å, b = 9.811 Å, c = 11.679 Å, α = 67.44°, β = 81.93° and γ = 84.28° (Chiniforoshan et al., Acta Crystallographica E, 2012; COD 2233873). The relaxed volume is 7.4% smaller. In the measured cell, the relaxed fractional coordinates put every atom but H within 0.12 Å of its measured place, and every H within 0.29 Å. A measured place of H is often rough, above all where it was found with X-rays, which hardly see H and put it too near the atom that it is bonded to."], "notes_on_the_results": {"notes": ["DFT reaches this structure both by itself and after a learned potential has taken the relaxation's first steps. No distortion of lower symmetry was looked for, except any that an order of spins or orbitals brings, so the crystal may be unstable against one.", "Its volume ends 7% smaller than in the measured structure from which it began. The calculation leaves out thermal and zero-point expansion.", "The strongest bonds, judged by their lengths, form chains, and the shortest contact between those is H–H at 2.12 Å. Between atoms other than H it is C–O at 3.18 Å.", "No moments survive from a start with parallel spins.", "The band gap is indirect, from the zone-boundary point k = (0, 0.5, 0) to the zone-boundary point k = (0.5, 0.5, 0.5). The least direct gap lies at the zone-boundary point k = (0.5, 0.5, 0.5). Here k is in the reciprocal axes of the conventional cell."]}, "run_times": {"relaxation_and_ground_state": ["The learned potential PET-MAD, first guess at the structure, which DFT may not use (57 atoms): 42 s on 4 vCPUs (Intel Xeon).", "r²SCAN+rVV10 single point, 2 runs (57 atoms, 24 k-points, spin-polarised): 20 s each on 16 vCPUs (AMD EPYC).", "r²SCAN+rVV10 relaxation, 5 runs (57 atoms): from 11 s (12 k-points, 2 steps) to 57 s (24 k-points, 16 steps) on 16 vCPUs (AMD EPYC), summing to 2.3 min.", "r²SCAN+rVV10 single point with band energies, 3 runs (57 atoms, 24 k-points): from 17 s (bands at 31 k-points) to 29 s (bands at 82 k-points) on 16 vCPUs (AMD EPYC), summing to 66 s.", "Together these used 67 vCPU-minutes."]}}